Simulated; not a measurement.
{"formula": "SrAl2Se4", "space_group": "Cccm", "property": "point defect", "of": {"defect": "La on Sr's site"}, "method": {"name": "r²SCAN+rVV10 supercell at one k-point, searched from several starting structures in PBEsol, corrected for its size, and set against HSE06's band edges", "program": "VASP 6.6.1, with our DFT code for the band edges and the permittivity, and pydefect 0.10.1 for the correction"}, "notes": ["Charges from +1 to −3 were calculated, in a supercell of 56 atoms whose images lie 12.4 Å apart. There, at one mean-value k-point, away from Γ, VASP relaxed 20 defect structures with PBEsol, and then, with r²SCAN+rVV10, the best at each charge that the defect held. A relaxation stops, often at its first step in the second functional, once it is predicted to gain under 4 meV more in the first or 8 meV in the second, and that gain is counted. One that runs out of steps may have up to 50 meV left. The size correction (after Kumagai and Oba) uses a static permittivity of 7.9 to 9.6 by axis.", "Where La has a partly filled d or f shell, its levels are less sure, since r²SCAN misplaces such a shell.", "This La has its usual valence at a charge of +1, so at −2 the last electrons may be trapped on the host's atoms beside it. Only the nearest neighbours are listed, so longer bonds may be left out. HSE06 often makes so wide a gap too narrow, by a few tenths of an eV or, in the widest, by over 2 eV, so levels may lie further from one edge or both than is given, and one just inside the true gap may be missed. The edges' error also passes into the formation energies of charged states, and of those with a shallow or localised carrier.", "The remaining notes are on the crystal's structure and ground state.", "The gap in r²SCAN+rVV10 is typically 20 to 30% too narrow, by our tests."], "caution": "Some of these results are doubtful; see the notes after them.", "values": {"host_band_gap_eV": 4.1, "stable_charges": [1, 0], "further_charges_may_be_stable": true, "transition_levels": [{"charges": "+1/0", "above_valence_band_eV": null, "below_conduction_band_eV": null}], "formation_energy_with_fermi_level_at_valence_band_top_eV": {"+1": -2.08, "0": null}, "formation_energy_with_fermi_level_in_mid_gap_eV": -0.03, "growth_for_these_energies": {"favours_the_defect": "most", "chemical_potentials_from_elements_at_0_K_eV": {"La": -3.52, "Sr": -3.63}, "in_equilibrium_with": ["elemental Al", "solid Al₂Se₃ (structure by analogy)", "solid La₉Al₅Se₂₁ from the Materials Project"]}, "unpaired_electrons": {"+1": 0, "0": 1}}, "structure": {"cell": {"a": 6.204, "b": 10.927, "c": 10.959}, "sites": [["Sr", "4a", 0, 0, 0.25], ["Al", "8l", 0.001, 0.2591, 0], ["Se", "8k", 0.25, 0.25, 0.1672], ["Se", "8l", 0.2365, 0.9167, 0]], "relaxed_in": "r²SCAN+rVV10", "starting_structure": "a calculated one from the Materials Project"}, "ground_state": {"method": "r²SCAN+rVV10", "program": "our DFT code", "energy_above_hull_meV_per_atom": 0, "magnetic_order": "none"}, "notes_on_the_results": {"notes": ["Aligned by the mean electrostatic potential, HSE06's valence-band top lies 0.32 eV below r²SCAN+rVV10's, and its conduction-band bottom 0.16 eV above r²SCAN+rVV10's, whose gap is 3.62 eV with the supercell's settings. Unless it is said below, a deep level stays put while those edges move, so its depth changes by that edge's shift.", "At a charge of +1, it has 8 Se at 3.16 to 3.19 Å and 4 Al at 3.92 Å, where Sr had 8 Se at 3.24 to 3.27 Å and 4 Al at 3.94 Å. At a charge of 0, with one unpaired electron and 80% of the atoms' spin on one La, it has 8 Se at 3.20 to 3.26 Å and 4 Al at 3.94 Å, where Sr had 8 Se at 3.24 to 3.27 Å and 4 Al at 3.94 Å. At a charge of −2, with one unpaired electron and 63% of the atoms' spin on one La, it has 3 Al at 2.88 to 4.06 Å and 5 Se at 3.09 to 3.31 Å, where Sr had 8 Se at 3.24 to 3.27 Å and 4 Al at 3.94 Å (of which 1 Al is now 4.45 Å away and 3 Se are now 3.52 to 3.73 Å away), and lies 0.6 Å off the site, and one Se atom has moved 0.8 Å off its site.", "The following capture's numbers are only for information, and aren't settled, since the energy of one of its two charges isn't. At a charge of 0 the defect can capture a hole from the valence-band top, which frees 3.20 eV. The atoms then move, by 2.0 amu^½ Å in mass-weighted distance, and give 0.20 eV to phonons, so the emission peaks at 3.00 eV. Of that relaxation, 0.13 eV is the correction for the cell's size, mostly for the ions' polarisation beyond it. The motion and its forces are only those within the cell. They relax too little within the cell for the phonons' energy to be told from noise, but by a classical estimate the band is 0.24 eV wide at half its height at 300 K. As it came, that energy is 32 meV, for a Huang–Rhys factor of 6.4, which is only for information. The two states' parabolas cross 11.0 eV up, which is the classical barrier to capture without light. Any error in HSE06's gap passes into these energies.", "At a charge of 0 the electron settles on La, whose empty 4f levels r²SCAN puts too low, so that charge's energy and levels aren't settled. At a charge of −2 the electron settles on La, whose empty 4f levels r²SCAN puts too low, so that charge's energy and levels aren't settled. Whether a charge more negative than 0 is stable isn't known, since that turns on an energy that this method can't give.", "These numbers aren't settled, and are only for information. With the Fermi level at the valence-band top, the formation energy came out at 1.12 eV at a charge of 0, 5.25 eV at −1, 9.05 eV at −2 and 13.66 eV at −3. Counted from the valence-band top, the runs put the level (+1/0) at 3.20 eV and the level (0/−2) at 3.96 eV.", "With the Fermi level less than 2.08 eV above the valence-band top its energy is below zero, so it would form until it had pushed the Fermi level back."], "on_the_method": {"known_error": "Twenty donors' levels were 0.15 eV from measured ones on average, but the seven deeper than 0.1 eV were 0.4 off and the worst 1.4; formation energies were 0.5 eV off for Schottky and Frenkel pairs, nearly all in halides, and a like calculation of neutral oxygen vacancies was 0.8 eV off."}}, "run_times": {"this_property": ["Our DFT code, r²SCAN single point, 2 runs (14 atoms): 10 s (32 k-points) and 17 s (108 k-points) on 4 vCPUs (AMD EPYC).", "Our DFT code, r²SCAN single point with band energies (14 atoms, 32 k-points, bands at 57 k-points): 11 s on 16 vCPUs (AMD EPYC).", "Our DFT code, r²SCAN single point with band energies (14 atoms, 32 k-points, bands at 26 k-points): 15 s on 4 vCPUs (AMD EPYC).", "Our DFT code, HSE06 single point with band energies (14 atoms, 18 k-points, bands at 5 k-points): 47 s on 16 vCPUs (AMD EPYC).", "Our DFT code, r²SCAN single point with band energies (14 atoms, 75 k-points, bands at 4 k-points): 9 s on 4 vCPUs (AMD EPYC).", "Our DFT code, r²SCAN DFPT Γ-point phonons, permittivity and Born charges with their ground state (14 atoms, 32 k-points, further k-points of its own for the field's response): 22 s on 16 vCPUs (AMD EPYC).", "pydefect, finite-size charge corrections, 25 runs: 2 to 3 s each on 4 vCPUs (AMD EPYC), summing to 56 s.", "Its runs, timed or not, include those on the perfect crystal, and any on an element, but not those behind its hull of competing phases."]}}